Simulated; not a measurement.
{"formula": "VMnPd2", "space_group": "P4/mmm", "property": "magnetic ground state among collinear orders", "method": {"name": "r²SCAN", "program": "dft", "known_error": "On metals of V to Ni other than oxides and halides in our tests, it told rightly whether a magnet has a net moment or is an antiferromagnet in 82 of 96, made strong magnets' net moments 14% too large on average, and gave moments to 13 of 22 that have no magnetic order. Its competing phases and elements may have used any of our builds. Put on one zero, their energies agreed within 0.13 meV per atom in nine of ten, but about one magnetic run in fifty ended in another state."}, "notes": ["The moments are spins alone, and a site's is that within a sphere whose radius is about 0.4 of its atom's shortest bond.", "Moments that are too large can reverse the polarisation's sign, as they do in iron.", "In our tests r²SCAN made most magnetic metals' net moments too large, a few by over half. A weak moment can be several times too large, and even a large one may not be real."], "caution": "Some of these results are doubtful; see the notes after them.", "values": {"magnetic_order": "ferrimagnetic", "kind_of_order_is_decided_in_this_method": true, "net_moment_μB_per_formula_unit": 1.69, "magnetisation_T": 0.34, "site_moments_μB": {"V": -2.13, "Mn": 3.87, "Pd": 0.1}, "spin_polarisation_at_fermi_level_percent": -80, "list_of_orders": [{"order": "the ground state's order (spins opposed in all of the Mn–V pairs at 2.77 Å, none of the V–V pairs at 3.78 Å and none at 3.92 Å)", "energy_meV_per_magnetic_atom": 0}, {"order": "spins opposed in all of the Mn–V pairs at 2.77 Å, all of the V–V pairs at 3.78 Å and none at 3.92 Å", "energy_meV_per_magnetic_atom": 182}, {"order": "spins opposed in half of the Mn–V pairs at 2.77 Å, all of the V–V pairs at 3.78 Å and all at 3.92 Å", "energy_meV_per_magnetic_atom": 221}]}, "structure": {"cell": {"a": 3.921, "c": 3.775}, "sites": [["V", "1a", 0, 0, 0], ["Mn", "1c", 0.5, 0.5, 0], ["Pd", "2e", 0, 0.5, 0.5]], "relaxed_in": "r²SCAN", "starting_structure": "a calculated one from the Alexandria database"}, "ground_state": {"method": "r²SCAN", "program": "dft", "energy_above_hull_meV_per_atom": 7}, "notes_on_the_results": {"notes": ["By their coarse meshes of k-points, the list's energies can be several meV off.", "The polarisation is averaged over about 0.1 eV, and is negative since it favours the minority spin.", "Spins are opposed in all of the Mn–V pairs at 2.77 Å and in none of the Mn–Mn pairs at 3.78 Å.", "This is the lowest state found from ten collinear starts. The list's distances and energies, per V or Mn atom, are from rougher runs with fewer k-points, on the structure relaxed from parallel spins. Some spins of a parallel start turned over by themselves, so there is no relaxed parallel state to compare with. The list leaves out further states, from +267 up."]}}